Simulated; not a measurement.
{"formula": "Sb", "space_group": "R-3m", "property": "sound speeds, the Debye temperature, and rough estimates of the thermal conductivity", "method": {"name": "Christoffel's equation for sound, starting from the crystal as relaxed in PBE+D3", "program": "dft", "run_in": "PBE+D3", "by_quantity": ["Debye temperature, longitudinal speed of sound, transverse speed of sound: PBE+D3, from the elastic constants"], "in_general": "The elastic constants, from strained cells in the ground state's own method, give the speeds and the Debye temperature. Cahill's model gives the conductivity of a glass, and Slack's formula a rough one for the crystal, with no scattering calculated and the anharmonicity guessed from Poisson's ratio. In our test on 51 measured crystals, with r²SCAN's elastic constants, Slack's was typically off by a factor of 2.6, either way. The ground state's own program gives the stresses. Our own scripts fit the elastic constants to them, and apply the published formulas."}, "structure": {"cell": {"a": 4.322, "c": 11.03}, "sites": [["Sb", "6c", 0, 0, 0.2364]], "relaxed_in": "PBE+D3", "starting_structure": "a measured one from the Crystallography Open Database"}, "values": {"longitudinal_sound_speed_of_a_polycrystal_in_km/s": 3.61, "shear_sound_speed_of_a_polycrystal_in_km/s": 2.18, "Debye_mean_of_the_sound_speeds_in_km/s": 2.27, "highest_sound_speed_in_any_direction_in_km/s": 4.59, "lowest_sound_speed_in_any_direction_in_km/s": 1.58, "acoustic_impedance_of_a_polycrystal_in_MRayl": 24.6, "Debye_temperature_from_the_elastic_constants_in_K": 219, "least_lattice_thermal_conductivity_at_300_K_by_Cahill's_model_in_W/(m_K)": 0.45, "lattice_thermal_conductivity_at_300_K_by_Slack's_formula_in_W/(m_K)": null}, "notes_on_the_results": {"notes": ["Sound, from the elastic constants by the DFT code's PBE+D3: in a polycrystal 3.61 km/s lengthwise and 2.18 in shear, from a bulk modulus of 45.8 GPa, a shear modulus of 32.2 GPa and a density of 6.80 g/cm³. Its acoustic impedance is 24.6 MRayl.", "The three waves' speeds in km/s are 3.95, 3.22 and 1.58 along a; 2.85, 2.61 and 2.61 along c. Over all directions they range from 1.58 to 4.59.", "Debye temperature: 219 K, from a mean speed of 2.27 km/s, which is over the single crystal's directions and weights the slowest waves most.", "Cahill's model gives 0.45 W/(m K) at 300 K for the conductivity that its lattice would have as a glass, which is roughly the least that it could have.", "In PBE+D3 it is a metal, whose electrons carry and scatter heat, so Slack's estimate is left out."]}, "run_times": {"this_calculation": ["PBE+D3 relaxation in a fixed cell for the elastic constants, 4 runs (2 atoms, 19×19×19 k-mesh): from 21 s to 46 s (both of those: 5 steps) on 16 vCPUs, summing to 2.2 min."]}}